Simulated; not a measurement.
{"formula": "Cs5CuP2", "space_group": "P6_3/mmc", "property": "refractive index and optical absorption", "method": {"name": "r²SCAN+rVV10 by independent particles, moved to HSE06's gap, without excitons, local fields, phonons or spin–orbit coupling", "program": "dft", "known_error": "In our tests on 54 crystals with direct gaps over 1.2 eV, it missed the refractive index measured below the gap by 3% on average, while Abbe numbers were about a quarter too high, and absorption near the edge was often only half the measured."}, "notes": ["The onsets share the error of HSE06's gap. In our tests on 80 compounds of Cu or Ag, HSE06 missed the measured gap by 0.35 eV on average, and was usually too narrow."], "caution": "The crystal's structure or ground state is in some doubt; see the notes after the results.", "structure": {"cell": {"a": 6.096, "c": 19.053}, "sites": [["Cs", "2c", "1/3", "2/3", 0.25], ["Cs", "4e", 0, 0, 0.1476], ["Cs", "4f", "1/3", "2/3", 0.0496], ["Cu", "2d", "1/3", "2/3", 0.75], ["P", "4f", "1/3", "2/3", 0.6336]], "relaxed_in": "r²SCAN+rVV10", "starting_structure": "a calculated one, made by putting other elements into a structure from the Materials Project or the Crystallography Open Database and relaxing it with the learned potential PET-OMat"}, "values": {"refractive_index_at_long_wavelengths": 2.56, "electronic_permittivity": 6.55, "refractive_index_at_589_nm": 2.86, "refractive_index_at_589_nm_by_polarisation": {"across c": 2.72, "along c": 3.13}, "birefringence_at_long_wavelengths": 0.285, "birefringence_at_589_nm": 0.412, "abbe_number": null, "onset_of_direct_absorption_at_1_per_μm_eV": 1.3, "onset_above_band_gap_eV": 0.54, "onset_of_direct_absorption_at_10_per_μm_eV": 1.54, "direct_absorption_at_589_nm_per_μm": 13, "efficiency_of_an_ideal_solar_cell_0.5_μm_thick_by_direct_absorption_percent": 15.7}, "ground_state": {"method": "r²SCAN+rVV10", "program": "dft", "energy_above_hull_meV_per_atom": 0, "magnetic_order": "none"}, "notes_on_the_results": {"notes": ["Every transition is moved up by 0.58 eV, which makes the least direct gap 1.19 eV, as in HSE06. The band gap in HSE06 is 0.76 eV, and without phonons nothing is absorbed between the two.", "The transition across r²SCAN+rVV10's least direct gap, at Γ, is forbidden or nearly so: its Kane energy 2|p|²/m is under 0.01 eV. The first transition at that point whose mean Kane energy is 1 eV or more lies 0.97 eV higher.", "The polarisations' onsets lie close together: their spread, from where one reaches 1 per μm to where all do, is 0.04 eV.", "Up to 8 eV, the mean ε₂, smoothed by 0.1 eV, has peaks of 5.2 at 2.3 eV, 4.6 at 3.3 eV and 8.9 at 4.2 eV.", "Light of 589 nm lies above the direct gap, so the index there is the real part of a complex one, which we haven't tested and which can change fast with the wavelength. The mean index doesn't rise from 656 nm to 486, where it is 2.68 and 2.23, so it has no Abbe number.", "Sunlight (AM1.5G) offers 57.0 mA/cm² above the band gap of 0.76 eV, of which a film 500 nm thick on a mirror, with no reflection at its front, absorbs 36.4 by direct transitions. With only the radiative loss of a perfect absorber with that gap, a film's efficiency would be 15.7%. With so indirect a gap a real film also absorbs with a phonon's help, as silicon does, and could be far more efficient.", "The remaining notes are on the crystal's structure and ground state.", "In r²SCAN+rVV10, a gap as narrow as this crystal's is often half the real one, or less."]}, "run_times": {"this_property": ["HSE06 single point with band energies (16 atoms, 50 k-points, bands at 5 k-points): 48 s on 32 vCPUs (Intel Xeon).", "r²SCAN+rVV10 single point with independent-particle optics (16 atoms, 72 k-points, 177 bands, k·p interpolation between the k-points): 3.4 min on 4 vCPUs (Intel Xeon).", "r²SCAN+rVV10 single point with independent-particle optics (16 atoms, 72 k-points, 1 k-point for the optics, 28 empty bands): 87 s on 4 vCPUs (Intel Xeon).", "Together these used 45 vCPU-minutes."]}}